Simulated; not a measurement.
{"property": "core-level binding energies and their shifts (XPS)", "surface": "bare Co(0001)", "species": "SiI4 (silicon tetraiodide), after a reaction on the surface. It is split into Si (bonded to the surface's Co) and 4 × I (bonded to the surface's Co). Within the adsorbate 4 I–Si bonds opened.", "structure_from": "r²SCAN+rVV10 in our DFT code relaxed it, after a search with a learned potential. That search was for the whole adsorbate and met this product on the way, so other products may lie lower, and the barrier to it wasn't calculated. In that functional it lies at -6.05 eV from the clean slab and the free adsorbate.", "series": ["Core levels of the products of the adsorption of the compounds SiX4 on bare Co(0001), changing the ligands", "Core levels of the products of the adsorption of the compounds MI4 on bare Co(0001), changing the central atom M", "Core levels of the products of the adsorption of SiI4 on the close-packed faces of bare metals, changing the metal", "Core levels of the products of the adsorption of SiI4 on the metals, nitrides and oxides that meet in selective deposition, changing the surface"], "slab": "The slab was cut from the bulk crystal, with 4 atomic layers. The lowest 2 are held at the bulk's places. Here its cell has 64 Co, Si and 4 I in all, on 0.84 nm², which makes 1.19 of the added species per nm².", "definition": "A binding energy is the energy that takes one electron out of that atom's core shell, with the other electrons relaxed and the nuclei held, as in the main line of an X-ray photoelectron spectrum (XPS). It counts from the Fermi level. For a shift from a gas, the clean face's work function is added. A shift is this line less the other, so that a positive one is a higher binding energy. Its initial-state part is the change in the depth of the shell's Kohn–Sham level without a hole, and its final-state part is the rest, which is negative where the hole is better screened. Satellites, multiplets and vibrations are left out.", "method": "Plane-wave PAW DFT in VASP 6.6.1, in r²SCAN, RPBE and PBEsol, all on that one structure, with a cutoff of 450 eV, real-space projectors, Gaussian smearing of 0.15 eV, a shifted 3×3 mesh, and the Coulomb kernel cut off across the vacuum. The PAW files are Co, Si_GW and I. Each energy is the difference of two self-consistent total energies, with and without the hole (ΔSCF). The hole is spherical and has no spin, and the rest of the core is frozen. The runs are spin-polarised, with a free moment. The electron goes to the Fermi level. Our own classical correction, for a charge and its mirror image with the calculated dipole, takes out the repulsion of the hole's periodic images. Charges are Bader's, from critic2, and count the hole's own. They're only a rough guide to a shift, since a hole makes its atom's basin swell, and the border between two atoms of one element moves easily. So a species' gain of Bader electrons overstates what the hole draws from the slab, most of all where its atom is bonded to the surface. A bond here is a distance within about 0.4 Å of the sum of two covalent radii.", "scale": "The calculation gives only differences, so each functional is made to match one measured line of each element, which no shift depends on: Si 2p3/2 at 107.1 eV in SiH4 gas (our estimate from the 107.3 eV that Ozaki et al., 2016 give for Si 2p, which we take for the doublet's centre); I 3d5/2 at 627.56 eV in HI gas (as given by Beach, 1985); Co 2p3/2 at 778.06 eV from the Fermi level in CoTe₂ (as given by Shelke et al., 2025).", "known_errors": "Our lab check was on faces of metals, clean and with atoms or small molecules. r²SCAN missed 19 measured shifts of the substrate's own top atoms by 0.07 eV on average, or 20% of their mean size (RPBE by 0.06 eV and PBEsol by 0.06 eV), and by 0.1 at most, and had the right sign in 15 of the 15 of 0.2 eV or more. It missed 34 binding energies by 0.20 eV on average, or 0.05% (RPBE by 0.26 eV and PBEsol by 0.27 eV), and by 0.7 at most. In a change of those from one species or surface to another it missed by 0.29 eV, or 23% of the changes' mean size. That met our own marks. It had no case like this one, with such a species on this sort of substrate, so these values' errors may be larger. The scale of Co is set in a metallic crystal, and carries over to other materials less well. On such scales r²SCAN's binding energies of gases were off from measurements by -0.1 to +0.1 eV for Sn, -1.2 to -0.3 eV for Ti, -1.1 to -0.3 eV for Cr, +0.3 to +0.4 eV for Fe and +0.2 to +0.9 eV for Co (at most 0.3%), and no other element was tested. A distance between such a line and another element's has that error too, and shifts between like compounds should be surer. On the molecules by which we chose the PAW files, r²SCAN's shifts differed on average from those of all-electron PySCF, whose whole core relaxes, by 0.18 eV for Si (7%; 6 molecules; 0.11 eV in the final-state part alone), 0.05 eV for I (1%; 3 molecules; 0.32 eV in the final-state part alone) and 0.04 eV for Co (5%; 2 molecules; 0.17 eV in the final-state part alone). In tests on Al, Cu or Ru, a line moved by 0.02 eV on average and 0.07 at most with the holes twice as far apart, at the same coverage (6 holes, in PBEsol); by 0.01 eV on average and 0.02 at most with a finer k-mesh (6 holes, in PBEsol); by 0.04 eV on average and 0.14 at most with a cutoff of 600 eV and exact projectors (6 holes, in r²SCAN). At the top of a tall species the holes' distance moved one by 0.11 eV. No thicker slab of a metal was tested. No shift of a surface species from a free molecule was checked against measurements, and such a one also has the error of the face's vacuum level. The lines are for this coverage, and include the field of the species in the other cells. In three PBEsol tests outside metals, a quarter of the coverage moved a line by 0.14 to 0.37 eV, or 14 to 27% of the species' change to the vacuum level. A line also depends on its structure: bonds 0.02 Å shorter moved one molecule's Hf 4f by 0.22 eV.", "substrate": {"about": "Its own lines are of a hole in a supercell of 36 atoms of the bulk crystal, at the slab's calculated lattice. The scales' crystals have lattices of their own, so even a pure metal's line can differ a little from the one that sets its scale.", "binding_energy_eV": {"Co 2p3/2": {"r²SCAN": 778.42, "RPBE": 778.29, "PBEsol": 778.35}}, "clean_face's_work_function_eV": {"r²SCAN": 5.01, "RPBE": 4.78, "PBEsol": 5.1}, "work_function_with_the_species_in_r²SCAN_eV": 4.49}, "lines": [{"line": "Si 2p3/2", "atom": "Si1", "which_is": "Si, bonded to 3 Co of the surface", "atoms_like_it_with_itself": 1, "bond_lengths_ang": {"surface Co": [2.25, 2.34, 2.34]}, "height_over_the_clean_face's_outermost_heavy_atom_ang": 1.9, "binding_energy_eV": {"r²SCAN": 98.91, "RPBE": 99.06, "PBEsol": 99.22}, "shifts": [{"from": "free SiI4's Si bonded to 4 I", "eV": {"r²SCAN": -4.87, "RPBE": -4.67, "PBEsol": -4.39}, "initial-state_part_in_r²SCAN_eV": -2.14, "final-state_part_in_r²SCAN_eV": -2.73}], "in_r²SCAN": {"bader_charge_without_and_with_the_hole_e": [0.36, -0.24], "species'_gain_of_bader_electrons_with_the_hole": 1.53, "moment_without_and_with_the_hole_muB": [-0.14, -0.08], "correction_for_the_hole's_images_already_included_eV": 0.0}}, {"line": "I 3d5/2", "atom": "I2", "which_is": "I, bonded to 3 Co of the surface", "atoms_like_it_with_itself": 4, "bond_lengths_ang": {"surface Co": [2.61, 2.67, 2.69]}, "height_over_the_clean_face's_outermost_heavy_atom_ang": 2.3, "binding_energy_eV": {"r²SCAN": 619.48, "RPBE": 619.53, "PBEsol": 619.53}, "shifts": [{"from": "free SiI4's I bonded to Si", "eV": {"r²SCAN": -2.02, "RPBE": -2.11, "PBEsol": -1.88}, "initial-state_part_in_r²SCAN_eV": 0.57, "final-state_part_in_r²SCAN_eV": -2.59}], "in_r²SCAN": {"bader_charge_without_and_with_the_hole_e": [-0.31, 0.03], "species'_gain_of_bader_electrons_with_the_hole": 0.78, "range_of_the_like_atoms'_initial-state_shifts_from_this_one_eV": [0.0, 0.23], "correction_for_the_hole's_images_already_included_eV": 0.0}}, {"line": "Co 2p3/2", "atom": "Co3", "which_is": "surface Co bonded to 9 Co, and to Si and I of the species", "atoms_like_it_with_itself": 2, "bond_lengths_ang": {"Co": "2.45 to 2.50", "species Si": [2.34], "species I": [2.74]}, "height_over_the_clean_face's_outermost_heavy_atom_ang": 0.1, "doubt": "The atom has a moment, so its measured line is split by the hole's spin, and this is only about the mean of those parts.", "binding_energy_eV": {"r²SCAN": 778.3, "RPBE": 778.13, "PBEsol": 778.17}, "shifts": [{"from": "the substrate's own line", "eV": {"r²SCAN": -0.12, "RPBE": -0.16, "PBEsol": -0.18}, "initial-state_part_in_r²SCAN_eV": -0.15, "final-state_part_in_r²SCAN_eV": 0.03}], "in_r²SCAN": {"bader_charge_without_and_with_the_hole_e": [-0.07, -0.13], "moment_without_and_with_the_hole_muB": [1.62, 0.32], "correction_for_the_hole's_images_already_included_eV": 0.0}}, {"line": "Co 2p3/2", "atom": "Co4", "which_is": "surface Co bonded to 9 Co, and to Si of the species", "atoms_like_it_with_itself": 1, "bond_lengths_ang": {"Co": "2.38 to 2.48", "species Si": [2.25]}, "height_over_the_clean_face's_outermost_heavy_atom_ang": 0.0, "doubt": "The atom has a moment, so its measured line is split by the hole's spin, and this is only about the mean of those parts.", "binding_energy_eV": {"r²SCAN": 778.37, "RPBE": 778.19, "PBEsol": 778.22}, "shifts": [{"from": "the substrate's own line", "eV": {"r²SCAN": -0.05, "RPBE": -0.11, "PBEsol": -0.13}, "initial-state_part_in_r²SCAN_eV": -0.11, "final-state_part_in_r²SCAN_eV": 0.06}], "in_r²SCAN": {"bader_charge_without_and_with_the_hole_e": [-0.17, -0.22], "moment_without_and_with_the_hole_muB": [1.59, 0.32], "correction_for_the_hole's_images_already_included_eV": 0.0}}, {"line": "Co 2p3/2", "atom": "Co5", "which_is": "surface Co bonded to 9 Co, and to I of the species", "atoms_like_it_with_itself": 10, "bond_lengths_ang": {"Co": "2.40 to 2.51", "species I": [2.61]}, "height_over_the_clean_face's_outermost_heavy_atom_ang": 0.0, "doubt": "The atom has a moment, so its measured line is split by the hole's spin, and this is only about the mean of those parts.", "binding_energy_eV": {"r²SCAN": 778.31, "RPBE": 778.11, "PBEsol": 778.16}, "shifts": [{"from": "the substrate's own line", "eV": {"r²SCAN": -0.11, "RPBE": -0.18, "PBEsol": -0.19}, "initial-state_part_in_r²SCAN_eV": -0.13, "final-state_part_in_r²SCAN_eV": 0.02}], "in_r²SCAN": {"bader_charge_without_and_with_the_hole_e": [0.05, -0.07], "moment_without_and_with_the_hole_muB": [1.81, 0.5], "correction_for_the_hole's_images_already_included_eV": 0.0}}], "agreement_of_the_functionals": {"shifts_whose_sign_they_agree_on": 4, "shifts_whose_sign_they_disagree_on": 0, "other_shifts_within_0.1_eV_of_zero_in_one_or_more": 1, "their_mean_span": "0.19 eV, or 13% of the shifts' mean size"}, "clean_face's_top_atoms'_binding_energies_in_r²SCAN_eV": ["Co bonded to 9 Co, 0.0 Å deep: 778.28", "Co bonded to 12 Co, 1.9 Å deep: 778.47"], "structure": {"about": "In Å, with z along the outward normal. The atoms with lines are numbered, and the rest of the species and the slab's nearest atoms follow.", "cell_ang": [[9.853, 0.0, 0.0], [-4.927, 8.533, 0.0], [0.0, 0.0, 19.0]], "atoms": ["Si1 0.00 0.00 0.00", "I2 -1.05 3.59 0.38", "Co3 1.41 0.60 -1.77", "Co4 -1.06 0.61 -1.89", "Co5 -1.06 4.91 -1.87", "I 2.82 1.53 0.40", "I 0.09 -3.20 0.40", "I -3.64 -0.88 0.38", "Co 0.19 -1.52 -1.77", "Co -1.05 -0.82 -3.78", "Co 0.19 1.32 -3.78", "Co -2.30 1.33 -3.81", "Co -2.29 5.58 -3.81", "Co -1.05 3.45 -3.79", "Co 0.16 5.60 -3.83", "Co -4.78 -1.54 -1.87", "Co -2.28 7.00 -1.92", "Co -2.29 2.72 -1.84", "Co -3.50 0.63 -1.84", "Co 1.42 -3.67 -1.86", "Co 1.39 -0.80 -3.79", "Co 1.41 4.88 -1.93", "Co 2.65 1.32 -3.78", "Co 0.18 2.74 -1.83", "Co -2.28 -1.53 -1.83", "Co 3.89 0.61 -1.86", "Co 2.64 2.77 -1.87", "Co -1.08 -3.67 -1.87", "Co -3.51 -0.81 -3.79", "Co -1.05 7.73 -3.81", "Co 1.41 -5.08 -3.80", "Co 1.40 3.46 -3.81"]}, "run_times": ["the ground state of a slab in VASP, in PBEsol and then RPBE and then r²SCAN (69 atoms): 3,943 s on 16 vCPUs (Intel Xeon).", "a core hole of a slab in VASP, in PBEsol and then RPBE and then r²SCAN, 5 runs (69 atoms): 5,025 to 6,513 s each on 16 vCPUs (AMD EPYC, Intel Xeon)."]}